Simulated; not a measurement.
{"formula": "Bi2HfS5", "space_group": "Cmcm", "property": "band gap", "method": {"name": "HSE06, without phonons or spin–orbit coupling, but for the values that name the coupling", "program": "dft", "known_error": "In our tests on 56 compounds of Tl, Pb or Bi, HSE06 without spin–orbit coupling missed the measured gap by 0.5 eV on average, and was usually too wide."}, "notes": ["HSE06's band edges were sought on its k-mesh, at points where the ground state's bands lie at or near their edges, and where its own levels pointed to a narrower gap. So a place that symmetry doesn't fix is usually taken from those bands, and is only rough.", "The change that spin–orbit coupling makes to the gap is from HSE06 made self-consistent with it.", "In our tests on 16 gaps under 4 eV, HSE06 with the coupling was 0.2 eV narrower than measured on average, and it can be 1 eV narrower in an ionic crystal.", "Coordinates of k are in the reciprocal axes of the conventional cell."], "structure": {"cell": {"a": 5.279, "b": 13.301, "c": 12.758}, "sites": [["Bi", "8f", 0, 0.1443, 0.0615], ["Hf", "4c", 0, 0.8053, 0.25], ["S", "4c", 0, 0.2737, 0.25], ["S", "8f", 0, 0.0532, 0.6231], ["S", "8f", 0, 0.3085, 0.5883]], "relaxed_in": "r²SCAN+rVV10", "starting_structure": "a calculated one from the Alexandria database"}, "values": {"band_gap_eV": 2.11, "gap_type": "indirect, but nearly direct", "valence_top_at": "near k = (0.55, 0.03, 0.02)", "conduction_bottom_at": "near k = (0.42, 1, 0)", "least_direct_gap_eV": 2.13, "least_direct_gap_at": "near k = (0.42, 1, 0)", "band_gap_with_spin_orbit_eV": 1.39, "gap_type_with_spin_orbit": "indirect", "least_direct_gap_with_spin_orbit_eV": 1.55}, "ground_state": {"method": "r²SCAN+rVV10", "program": "dft", "energy_above_hull_meV_per_atom": 134, "band_gap_eV": 1.7, "band_gap_with_spin_orbit_eV": 1.13, "magnetic_order": "none"}, "notes_on_the_results": {"notes": ["At their nearest, the two edges' k-points lie 0.04 Å⁻¹ apart."]}, "run_times": {"this_property": ["HSE06 single point with band energies, 2 runs (16 atoms): 21 s (12 k-points, bands at 4 k-points) and 27 s (24 k-points, bands at 8 k-points) on 16 vCPUs (AMD EPYC).", "HSE06+SOC single point with band energies (16 atoms, 12 k-points, bands at 4 k-points): 82 s on 32 vCPUs (AMD EPYC).", "Together these used 57 vCPU-minutes."]}}